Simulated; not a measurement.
{"formula": "AgV2(PO4)(P2O7)", "space_group": "C2/c", "property": "infrared spectrum", "method": {"name": "r²SCAN+U (U = 1 eV on V), from the harmonic vibrations at Γ and the Born charges, with those charges from Berry phases, and with the electronic permittivity in HSE06", "program": "dft", "known_error": "In our tests of r²SCAN on 200 measured infrared and Raman lines of 41 crystals, half of the frequencies were within 1.6% and nine in ten within 7%, soft ones worst, but no intensity was compared with a measurement; none of those tests was on a magnet."}, "notes": ["In our tests HSE06's electronic permittivity was 5% below the measured one in MnO, and 7 to 25% below PBEsol+U's in four oxides.", "By symmetry, the optical modes are 23Ag + 25Bg, seen in Raman spectra alone; and 25Au + 26Bu, seen in infrared spectra alone.", "Only a few kinds of bond are examined in naming a mode's motion, so it may also stretch others.", "The lines are at their harmonic, transverse frequencies. Stability away from Γ wasn't calculated. Intensities are areas, averaged over directions and for a mole of the formula as it's written. A relative one has the largest as 100, and is null where symmetry forbids the line. Brackets give the direction of the field that is absorbed. Only the main shares of the kinetic energy are given.", "The remaining notes are on the crystal's structure and ground state.", "In our tests on oxides, the gap in r²SCAN with a U missed measured ones by 0.5 eV on average, and was about as often too wide as too narrow.", "r²SCAN+U can choose the wrong magnetic order, or give one to a crystal that really has none."], "caution": "Some of these results are doubtful; see the notes after them.", "structure": {"cell": {"a": 11.586, "b": 8.568, "c": 8.765, "beta": 114.37}, "sites": [["Ag", "4c", 0.25, 0.25, 0], ["V", "8f", 0.1249, 0.2389, 0.5406], ["P", "4e", 0, 0.9581, 0.25], ["P", "8f", 0.1121, 0.438, 0.215], ["O", "4e", 0, 0.5155, 0.25], ["O", "8f", 0.0552, 0.3311, 0.0648], ["O", "8f", 0.0702, 0.0551, 0.4064], ["O", "8f", 0.1004, 0.1477, 0.7283], ["O", "8f", 0.1876, 0.4276, 0.6927], ["O", "8f", 0.1878, 0.344, 0.3762]], "relaxed_in": "r²SCAN+U (U = 1 eV on V)", "starting_structure": "a calculated one from the Alexandria database"}, "values": {"infrared_active_lines": 51, "strongest_line_cm-1": 1077, "its_intensity_km_per_mol": 2040, "total_intensity_km_per_mol": 16086, "highest_polar_longitudinal_frequency_cm-1": 1239, "lines": [{"frequency_cm-1": 24, "symmetry": "Bu (⊥ b)", "relative_intensity": 0, "raman_active": false, "kinetic_energy": "Ag 95%"}, {"frequency_cm-1": 27, "symmetry": "Au (∥ b)", "relative_intensity": 0, "raman_active": false, "kinetic_energy": "Ag 83%"}, {"frequency_cm-1": 56, "symmetry": "Au (∥ b)", "relative_intensity": 0, "raman_active": false, "kinetic_energy": "Ag 97%"}, {"frequency_cm-1": 63, "symmetry": "Bu (⊥ b)", "relative_intensity": 1, "raman_active": false, "kinetic_energy": "Ag 80%"}, {"frequency_cm-1": 74, "symmetry": "Bg", "relative_intensity": null, "raman_active": true, "kinetic_energy": "O 90%"}, {"frequency_cm-1": 84, "symmetry": "Au (∥ b)", "relative_intensity": 0, "raman_active": false, "kinetic_energy": "Ag 92%"}, {"frequency_cm-1": 88, "symmetry": "Bu (⊥ b)", "relative_intensity": 2, "raman_active": false, "kinetic_energy": "Ag 69%, O 18%"}, {"frequency_cm-1": 120, "symmetry": "Bu (⊥ b)", "relative_intensity": 1, "raman_active": false, "kinetic_energy": "O 82%"}, {"frequency_cm-1": 137, "symmetry": "Bg", "relative_intensity": null, "raman_active": true, "kinetic_energy": "O 66%, P 30%"}, {"frequency_cm-1": 149, "symmetry": "Ag", "relative_intensity": null, "raman_active": true, "kinetic_energy": "O 70%, P 24%"}, {"frequency_cm-1": 153, "symmetry": "Au (∥ b)", "relative_intensity": 0, "raman_active": false, "kinetic_energy": "O 65%, V 28%"}, {"frequency_cm-1": 156, "symmetry": "Ag", "relative_intensity": null, "raman_active": true, "kinetic_energy": "O 50%, V 31%, P 20%"}, {"frequency_cm-1": 156, "symmetry": "Bu (⊥ b)", "relative_intensity": 1, "raman_active": false, "kinetic_energy": "O 57%, P 21%, V 17%"}, {"frequency_cm-1": 170, "symmetry": "Bu (⊥ b)", "relative_intensity": 2, "raman_active": false, "kinetic_energy": "O 59%, P 31%"}, {"frequency_cm-1": 174, "symmetry": "Bg", "relative_intensity": null, "raman_active": true, "kinetic_energy": "O 84%", "motion": "turns PO₄ groups"}, {"frequency_cm-1": 176, "symmetry": "Au (∥ b)", "relative_intensity": 0, "raman_active": false, "kinetic_energy": "O 67%, V 20%"}, {"frequency_cm-1": 181, "symmetry": "Bg", "relative_intensity": null, "raman_active": true, "kinetic_energy": "O 52%, P 25%, V 22%"}, {"frequency_cm-1": 187, "symmetry": "Bg", "relative_intensity": null, "raman_active": true, "kinetic_energy": "O 57%, P 22%, V 21%"}, {"frequency_cm-1": 192, "symmetry": "Ag", "relative_intensity": null, "raman_active": true, "kinetic_energy": "O 69%, V 19%"}, {"frequency_cm-1": 202, "symmetry": "Bg", "relative_intensity": null, "raman_active": true, "kinetic_energy": "O 60%, V 22%, P 18%"}, {"frequency_cm-1": 202, "symmetry": "Bu (⊥ b)", "relative_intensity": 0, "raman_active": false, "kinetic_energy": "O 92%", "motion": "turns PO₄ groups"}, {"frequency_cm-1": 210, "symmetry": "Au (∥ b)", "relative_intensity": 0, "raman_active": false, "kinetic_energy": "O 80%, P 15%"}, {"frequency_cm-1": 217, "symmetry": "Ag", "relative_intensity": null, "raman_active": true, "kinetic_energy": "O 81%"}, {"frequency_cm-1": 218, "symmetry": "Bu (⊥ b)", "relative_intensity": 0, "raman_active": false, "kinetic_energy": "O 92%", "motion": "bends P₂O₇ groups"}, {"frequency_cm-1": 229, "symmetry": "Bg", "relative_intensity": null, "raman_active": true, "kinetic_energy": "O 58%, P 30%", "motion": "shifts P₂O₇ groups"}, {"frequency_cm-1": 234, "symmetry": "Ag", "relative_intensity": null, "raman_active": true, "kinetic_energy": "O 64%, V 25%"}, {"frequency_cm-1": 242, "symmetry": "Au (∥ b)", "relative_intensity": 4, "raman_active": false, "kinetic_energy": "O 86%"}, {"frequency_cm-1": 243, "symmetry": "Bg", "relative_intensity": null, "raman_active": true, "kinetic_energy": "O 83%"}, {"frequency_cm-1": 254, "symmetry": "Bu (⊥ b)", "relative_intensity": 8, "raman_active": false, "kinetic_energy": "O 76%, V 20%"}, {"frequency_cm-1": 255, "symmetry": "Au (∥ b)", "relative_intensity": 0, "raman_active": false, "kinetic_energy": "O 47%, V 40%"}, {"frequency_cm-1": 273, "symmetry": "Bg", "relative_intensity": null, "raman_active": true, "kinetic_energy": "V 54%, O 41%"}, {"frequency_cm-1": 275, "symmetry": "Bu (⊥ b)", "relative_intensity": 7, "raman_active": false, "kinetic_energy": "V 53%, O 44%"}, {"frequency_cm-1": 285, "symmetry": "Ag", "relative_intensity": null, "raman_active": true, "kinetic_energy": "O 76%"}, {"frequency_cm-1": 288, "symmetry": "Ag", "relative_intensity": null, "raman_active": true, "kinetic_energy": "O 51%, V 44%"}, {"frequency_cm-1": 301, "symmetry": "Au (∥ b)", "relative_intensity": 6, "raman_active": false, "kinetic_energy": "O 60%, V 29%"}, {"frequency_cm-1": 308, "symmetry": "Bu (⊥ b)", "relative_intensity": 0, "raman_active": false, "kinetic_energy": "O 81%, P 18%"}, {"frequency_cm-1": 315, "symmetry": "Bg", "relative_intensity": null, "raman_active": true, "kinetic_energy": "O 74%, P 17%"}, {"frequency_cm-1": 323, "symmetry": "Bu (⊥ b)", "relative_intensity": 10, "raman_active": false, "kinetic_energy": "V 59%, O 33%"}, {"frequency_cm-1": 328, "symmetry": "Ag", "relative_intensity": null, "raman_active": true, "kinetic_energy": "V 64%, O 34%"}, {"frequency_cm-1": 332, "symmetry": "Bg", "relative_intensity": null, "raman_active": true, "kinetic_energy": "V 66%, O 31%"}, {"frequency_cm-1": 338, "symmetry": "Au (∥ b)", "relative_intensity": 0, "raman_active": false, "kinetic_energy": "O 54%, V 36%"}, {"frequency_cm-1": 341, "symmetry": "Ag", "relative_intensity": null, "raman_active": true, "kinetic_energy": "O 64%, V 27%"}, {"frequency_cm-1": 360, "symmetry": "Bu (⊥ b)", "relative_intensity": 56, "raman_active": false, "kinetic_energy": "O 62%, V 33%"}, {"frequency_cm-1": 364, "symmetry": "Au (∥ b)", "relative_intensity": 47, "raman_active": false, "kinetic_energy": "O 67%, V 28%", "motion": "stretches V–O"}, {"frequency_cm-1": 383, "symmetry": "Bg", "relative_intensity": null, "raman_active": true, "kinetic_energy": "O 69%, V 19%"}, {"frequency_cm-1": 383, "symmetry": "Au (∥ b)", "relative_intensity": 20, "raman_active": false, "kinetic_energy": "O 76%, V 21%"}, {"frequency_cm-1": 388, "symmetry": "Au (∥ b)", "relative_intensity": 0, "raman_active": false, "kinetic_energy": "O 85%"}, {"frequency_cm-1": 389, "symmetry": "Bg", "relative_intensity": null, "raman_active": true, "kinetic_energy": "O 87%", "motion": "bends P₂O₇ groups"}, {"frequency_cm-1": 391, "symmetry": "Ag", "relative_intensity": null, "raman_active": true, "kinetic_energy": "O 74%, V 19%"}, {"frequency_cm-1": 395, "symmetry": "Bu (⊥ b)", "relative_intensity": 16, "raman_active": false, "kinetic_energy": "O 86%", "motion": "bends P₂O₇ groups"}, {"frequency_cm-1": 414, "symmetry": "Ag", "relative_intensity": null, "raman_active": true, "kinetic_energy": "O 87%", "motion": "bends P₂O₇ groups"}, {"frequency_cm-1": 422, "symmetry": "Ag", "relative_intensity": null, "raman_active": true, "kinetic_energy": "O 86%"}, {"frequency_cm-1": 427, "symmetry": "Au (∥ b)", "relative_intensity": 0, "raman_active": false, "kinetic_energy": "O 78%", "motion": "bends P₂O₇ groups"}, {"frequency_cm-1": 456, "symmetry": "Ag", "relative_intensity": null, "raman_active": true, "kinetic_energy": "O 94%", "motion": "bends PO₄ groups"}, {"frequency_cm-1": 460, "symmetry": "Au (∥ b)", "relative_intensity": 0, "raman_active": false, "kinetic_energy": "O 87%"}, {"frequency_cm-1": 466, "symmetry": "Bg", "relative_intensity": null, "raman_active": true, "kinetic_energy": "O 87%", "motion": "bends P₂O₇ groups"}, {"frequency_cm-1": 470, "symmetry": "Ag", "relative_intensity": null, "raman_active": true, "kinetic_energy": "O 87%", "motion": "bends P₂O₇ groups"}, {"frequency_cm-1": 481, "symmetry": "Au (∥ b)", "relative_intensity": 0, "raman_active": false, "kinetic_energy": "O 76%", "motion": "bends P₂O₇ groups"}, {"frequency_cm-1": 484, "symmetry": "Bu (⊥ b)", "relative_intensity": 1, "raman_active": false, "kinetic_energy": "O 82%, P 16%", "motion": "bends P₂O₇ groups"}, {"frequency_cm-1": 512, "symmetry": "Bu (⊥ b)", "relative_intensity": 11, "raman_active": false, "kinetic_energy": "O 73%, P 25%", "motion": "bends P₂O₇ groups"}, {"frequency_cm-1": 519, "symmetry": "Bg", "relative_intensity": null, "raman_active": true, "kinetic_energy": "O 69%, P 26%", "motion": "bends P₂O₇ groups"}, {"frequency_cm-1": 536, "symmetry": "Bu (⊥ b)", "relative_intensity": 10, "raman_active": false, "kinetic_energy": "O 53%, P 38%", "motion": "bends PO₄ groups"}, {"frequency_cm-1": 539, "symmetry": "Au (∥ b)", "relative_intensity": 0, "raman_active": false, "kinetic_energy": "O 74%, P 23%", "motion": "bends P₂O₇ groups"}, {"frequency_cm-1": 543, "symmetry": "Ag", "relative_intensity": null, "raman_active": true, "kinetic_energy": "O 62%, P 31%"}, {"frequency_cm-1": 557, "symmetry": "Ag", "relative_intensity": null, "raman_active": true, "kinetic_energy": "O 65%, P 26%"}, {"frequency_cm-1": 558, "symmetry": "Au (∥ b)", "relative_intensity": 0, "raman_active": false, "kinetic_energy": "O 56%, P 36%", "motion": "bends PO₄ groups"}, {"frequency_cm-1": 559, "symmetry": "Bu (⊥ b)", "relative_intensity": 12, "raman_active": false, "kinetic_energy": "O 68%, P 26%", "motion": "bends P₂O₇ groups"}, {"frequency_cm-1": 560, "symmetry": "Bg", "relative_intensity": null, "raman_active": true, "kinetic_energy": "O 58%, P 33%", "motion": "bends PO₄ groups"}, {"frequency_cm-1": 580, "symmetry": "Bg", "relative_intensity": null, "raman_active": true, "kinetic_energy": "O 73%, P 25%", "motion": "bends P₂O₇ groups"}, {"frequency_cm-1": 589, "symmetry": "Bg", "relative_intensity": null, "raman_active": true, "kinetic_energy": "O 74%, P 22%", "motion": "bends P₂O₇ groups"}, {"frequency_cm-1": 594, "symmetry": "Bu (⊥ b)", "relative_intensity": 48, "raman_active": false, "kinetic_energy": "O 73%, P 24%", "motion": "bends P₂O₇ groups"}, {"frequency_cm-1": 626, "symmetry": "Au (∥ b)", "relative_intensity": 1, "raman_active": false, "kinetic_energy": "O 86%", "motion": "bends P₂O₇ groups"}, {"frequency_cm-1": 629, "symmetry": "Ag", "relative_intensity": null, "raman_active": true, "kinetic_energy": "O 83%", "motion": "bends P₂O₇ groups"}, {"frequency_cm-1": 654, "symmetry": "Bu (⊥ b)", "relative_intensity": 6, "raman_active": false, "kinetic_energy": "O 60%, P 31%", "motion": "bends PO₄ groups"}, {"frequency_cm-1": 666, "symmetry": "Bg", "relative_intensity": null, "raman_active": true, "kinetic_energy": "O 64%, P 27%", "motion": "bends PO₄ groups"}, {"frequency_cm-1": 756, "symmetry": "Ag", "relative_intensity": null, "raman_active": true, "kinetic_energy": "P 52%, O 48%", "motion": "stretches P–O symmetrically"}, {"frequency_cm-1": 764, "symmetry": "Au (∥ b)", "relative_intensity": 6, "raman_active": false, "kinetic_energy": "P 50%, O 49%", "motion": "stretches P–O symmetrically"}, {"frequency_cm-1": 921, "symmetry": "Bu (⊥ b)", "relative_intensity": 26, "raman_active": false, "kinetic_energy": "O 79%, P 21%", "motion": "stretches P–O"}, {"frequency_cm-1": 932, "symmetry": "Bg", "relative_intensity": null, "raman_active": true, "kinetic_energy": "O 82%, P 18%", "motion": "stretches P–O"}, {"frequency_cm-1": 973, "symmetry": "Bu (⊥ b)", "relative_intensity": 86, "raman_active": false, "kinetic_energy": "O 64%, P 36%", "motion": "stretches P–O antisymmetrically"}, {"frequency_cm-1": 978, "symmetry": "Bg", "relative_intensity": null, "raman_active": true, "kinetic_energy": "O 63%, P 37%", "motion": "stretches P–O antisymmetrically"}, {"frequency_cm-1": 980, "symmetry": "Au (∥ b)", "relative_intensity": 42, "raman_active": false, "kinetic_energy": "O 70%, P 30%", "motion": "stretches P–O"}, {"frequency_cm-1": 981, "symmetry": "Ag", "relative_intensity": null, "raman_active": true, "kinetic_energy": "O 68%, P 32%", "motion": "stretches P–O antisymmetrically"}, {"frequency_cm-1": 1008, "symmetry": "Au (∥ b)", "relative_intensity": 27, "raman_active": false, "kinetic_energy": "O 82%, P 17%", "motion": "stretches P–O"}, {"frequency_cm-1": 1011, "symmetry": "Bu (⊥ b)", "relative_intensity": 44, "raman_active": false, "kinetic_energy": "O 83%, P 17%", "motion": "stretches P–O antisymmetrically"}, {"frequency_cm-1": 1019, "symmetry": "Ag", "relative_intensity": null, "raman_active": true, "kinetic_energy": "O 73%, P 27%", "motion": "stretches P–O"}, {"frequency_cm-1": 1023, "symmetry": "Bg", "relative_intensity": null, "raman_active": true, "kinetic_energy": "O 95%", "motion": "stretches P–O antisymmetrically"}, {"frequency_cm-1": 1049, "symmetry": "Bu (⊥ b)", "relative_intensity": 69, "raman_active": false, "kinetic_energy": "O 75%, P 25%", "motion": "stretches P–O"}, {"frequency_cm-1": 1058, "symmetry": "Bg", "relative_intensity": null, "raman_active": true, "kinetic_energy": "O 63%, P 37%", "motion": "stretches P–O antisymmetrically"}, {"frequency_cm-1": 1070, "symmetry": "Ag", "relative_intensity": null, "raman_active": true, "kinetic_energy": "O 74%, P 26%", "motion": "stretches P–O"}, {"frequency_cm-1": 1071, "symmetry": "Ag", "relative_intensity": null, "raman_active": true, "kinetic_energy": "O 85%", "motion": "stretches P–O"}, {"frequency_cm-1": 1077, "symmetry": "Au (∥ b)", "relative_intensity": 100, "raman_active": false, "kinetic_energy": "O 76%, P 24%", "motion": "stretches P–O"}, {"frequency_cm-1": 1084, "symmetry": "Au (∥ b)", "relative_intensity": 20, "raman_active": false, "kinetic_energy": "O 71%, P 29%", "motion": "stretches P–O"}, {"frequency_cm-1": 1091, "symmetry": "Bu (⊥ b)", "relative_intensity": 31, "raman_active": false, "kinetic_energy": "O 62%, P 38%", "motion": "stretches P–O antisymmetrically"}, {"frequency_cm-1": 1132, "symmetry": "Ag", "relative_intensity": null, "raman_active": true, "kinetic_energy": "O 57%, P 43%", "motion": "stretches P–O antisymmetrically"}, {"frequency_cm-1": 1133, "symmetry": "Bg", "relative_intensity": null, "raman_active": true, "kinetic_energy": "O 57%, P 43%", "motion": "stretches P–O antisymmetrically"}, {"frequency_cm-1": 1165, "symmetry": "Bu (⊥ b)", "relative_intensity": 43, "raman_active": false, "kinetic_energy": "O 60%, P 40%", "motion": "stretches P–O antisymmetrically"}, {"frequency_cm-1": 1179, "symmetry": "Au (∥ b)", "relative_intensity": 18, "raman_active": false, "kinetic_energy": "O 59%, P 40%", "motion": "stretches P–O antisymmetrically"}, {"frequency_cm-1": 1183, "symmetry": "Bg", "relative_intensity": null, "raman_active": true, "kinetic_energy": "O 63%, P 37%", "motion": "stretches P–O antisymmetrically"}]}, "ground_state": {"method": "r²SCAN+U", "program": "dft", "energy_above_hull_meV_per_atom": 7, "magnetic_order": "ferromagnetic"}, "notes_on_the_results": {"notes": ["The second strongest line, at 973 cm⁻¹, is 86% as strong as the strongest, so a small error could make them change places.", "The Born charges, as means over directions and each element's atoms, are 1.44 for Ag, 3.85 for V, 4.04 for P and −1.93 for O. A line's dipole needn't follow from the mean Born charges, since their principal values run from 1.15 to 1.70 for Ag, from 2.96 to 4.53 for V and from −3.93 to −0.97 for O."]}, "run_times": {"this_property": ["r²SCAN+U finite-difference Γ-point phonons with their ground state, 2 runs (34 atoms, spin-polarised): 84 min (60 k-points) and 4.7 h (245 k-points) on 16 vCPUs (Intel Xeon).", "r²SCAN+U single point with Berry-phase polarisation, 52 runs (34 atoms, 5×5×5 k-mesh, spin-polarised): 63 s to 6.8 min each on 16 vCPUs, summing to 2.4 h.", "HSE06 single point (34 atoms, 24 k-points, spin-polarised): 24 min on 16 vCPUs (Intel Xeon).", "HSE06 DFPT permittivity and Born charges with their ground state (34 atoms, 24 k-points, further k-points of its own for the field's response, spin-polarised): 21 min on 32 vCPUs (Intel Xeon).", "Together these used 154 vCPU-hours."]}}